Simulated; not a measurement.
{"formula": "CaCrRhP2", "space_group": "I-4m2", "property": "magnetocrystalline anisotropy and orbital moments", "method": {"name": "r²SCAN with spin–orbit coupling, in the projected form, by second variation, summed by tetrahedra", "program": "dft", "known_error": "On 20 ferromagnetic metals in our tests, given their measured structures and orders, it had the measured easy direction for 16 and the anisotropy constant within a factor of two for 10, but another order can reverse its sign. r²SCAN has no unique form for spins that can tilt. On 60 random magnets with small cells, in the DFT code but with smearing, older PAW data and coarser k-meshes, the spin–orbit part in its multicollinear form, which we trust less, differed from the projected form's by a median of 21%, and had the other sign for 6. In the projected form, second variation came within 10% of self-consistent runs for 56 of the 58 of those that had both."}, "notes": ["These values belong to the calculated collinear order, which may well not be the real one, and another order would have others.", "In the calculated order, spins are opposed in half of the Cr–Cr pairs at 4.01 Å and in all at 5.67 Å. The real crystal's pattern can be another.", "The anisotropy is for 0 K, and includes the dipolar energy. We haven't tested the orbital moments against measurements.", "The remaining notes are on the crystal's structure and ground state.", "r²SCAN puts the magnetic metals Cr, Fe and Co too low in energy beside many of their compounds, so one that has been made can seem unstable, most of all where that element is among its competing phases.", "r²SCAN can give a metal moments that are too large, or that the real one lacks, and can choose the wrong order."], "caution": "The crystal's structure or ground state is in some doubt; see the notes after the results.", "values": {"anisotropy_constant_MJ_per_m3": 0.26, "anisotropy_energy_meV_per_magnetic_atom": 0.13, "easy_axis": "[1 0 0.37]", "hard_axis": "b", "direction_is_clear_of_the_k_point_error": true, "orbital_moments_μB": {"spins along [1 0 0.37]": {"Cr": 0.0}, "spins along [1 0 −0.45]": {"Cr": -0.003}}}, "structure": {"cell": {"a": 4.008, "c": 9.901}, "sites": [["Ca", "2a", 0, 0, 0], ["Cr", "2c", 0, 0.5, 0.25], ["Rh", "2d", 0, 0.5, 0.75], ["P", "4e", 0, 0, 0.3795]], "relaxed_in": "r²SCAN", "starting_structure": "a calculated one from the Alexandria database"}, "ground_state": {"method": "r²SCAN", "program": "dft", "energy_above_hull_meV_per_atom": 2, "magnetic_order": "antiferromagnetic"}, "notes_on_the_results": {"notes": ["Spin–orbit coupling is added to the collinear state by second variation. In r²SCAN the spin moments within atomic spheres are Cr ±2.57; P ±0.09 and 0.00 μB.", "The easiest direction is [1 0 0.37]. Spins along [1 0 −0.45] cost 0.130 meV per magnetic atom more, and along b, the hardest, 0.156. The barrier between the first two is K = 0.262 MJ/m³, to within about 0.023 from the k-points and how they are summed. The order has less symmetry than the crystal, and this is for the domain whose spins are reversed by the shortest step along a and kept by that along b.", "In meV per magnetic atom, the energy along [1 0 −0.45] less that along [1 0 0.37] is made of +0.131 from spin–orbit coupling in second variation with smearing, +0.011 from removing the smearing and −0.011 from the dipolar fields between the atoms (without a sample's shape). Half the change in each element's spin–orbit energy is Ca +0.002, Cr −0.055, Rh +0.185, P −0.002. That splits what two elements cause together equally between them, and would add up to the first part if second order were exact.", "Orbital moments are means over a site's atoms, projected on orthogonalised (Löwdin) atomic orbitals, in second variation, and positive where parallel to the atom's spin.", "The dipolar part is summed over the spin density of the run without spin–orbit coupling. It leaves out each atom's field on itself, taking an atom to be all the points that lie nearest to it. With touching spheres as the atoms, it would be −0.012 meV per magnetic atom, in place of −0.011.", "In its projected form, r²SCAN sees the spin density only along the direction that is being tested, so a tilt of the spins away from that direction has no exchange field.", "The finest k-mesh has 2,304 points. The directions' energies are summed on it by tetrahedra, which have no smearing but converge more slowly with the k-mesh. The density, the spin and orbital moments and the elements' shares have a Gaussian smearing of 0.1 eV. The PAW data and the cutoff, of 528 eV, are the defaults of the DFT code.", "The remaining notes are on the crystal's structure and ground state.", "A non-collinear magnetic order, of which none was calculated, is likely to be lower.", "In its magnetic order, a distortion strains the crystal by up to 0.3%, which is averaged out in the structure that is given."]}, "run_times": {"this_property": ["r²SCAN single point (10 atoms, 288 k-points, spin-polarised): 15 s on 8 vCPUs (Intel Xeon).", "NumPy and SciPy, dipolar sum over the spin density: 2 s on 8 vCPUs (Intel Xeon).", "r²SCAN single point with force-theorem magnetic anisotropy, continued from the converged state (10 atoms, 288 k-points, 2,304-point k-mesh for the non-self-consistent bands, spin-polarised): 4.2 min on 8 vCPUs (Intel Xeon).", "Together these used 35 vCPU-minutes."]}}